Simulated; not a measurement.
{"capacitor": "A film of wurtzite Al₀.₆₇Sc₀.₃₃N (0001), 8 cation planes thick, at the polar bulk's lattice, between Pd(110) electrodes", "model": "It's a periodic stack at 0 K, which starts as one domain with abrupt, coherent interfaces, though the search may move their outermost anions. One slab of the electrode joins the film's top to the next image's bottom, which shorts the capacitor. The cell's area is 82.9 Å², each plane has 9 of the film's cations, and the electrodes are strained onto it. The alloy is one ordered arrangement, with the same composition in every layer, and its rarer cations in zigzag chains of neighbours across the film, so its gap can differ from a random alloy's. Unless a change is named, the film starts stoichiometric, in whole bilayers. Polarisation is counted from the flat, layered form's, so it points to the metal-polar face.", "method": "Plane-wave PAW DFT in VASP 6.6.1 at 520 eV, with 3 irreducible k-points, Gaussian smearing of 0.15 eV and no spin. For each face the learned potential PET-MAD proposed structures, from a basin-hopping search of the registry and the outermost atoms' places, at one orientation of the electrode. Where it found several low ones, they were ranked by three DFT steps each, in a film of 6 cation planes whose middle was held as in the bulk. The whole stack's atoms and its third cell vector were then relaxed in r²SCAN+rVV10, with PET-MAD proposing the steps. Every other method is a single point on that structure. A barrier is the distance from the Fermi level to the film's band edge, extrapolated to its outermost cations along the straight line of the electrostatic potential at its middle's atoms, whose slope is the field. In a polar (001) fluorite that line is fitted with a tail from each face, which falls to 31% a plane, so its field is the one that the middle would have without the faces' distortions. r²SCAN+rVV10's edges are those of a crystal that repeats the film's middle, on a Γ-centred mesh and without spin–orbit coupling. Each other method's edges are those, moved by its difference from r²SCAN+rVV10 in the bulk. r²SCAN+rVV10, PBEsol, LDA and RPBE, whose gaps are too small, are each self-consistent in the whole stack, as is TASK, whose gap is wider. The values with HSE06's edges keep r²SCAN+rVV10's potential and Fermi level in the stack. The polarisation is the Berry phase of the crystal that repeats the middle, and the displacement field adds the electrons' response to the film's field, by PBEsol's optical permittivity. A layer's offset is null where it lacks a fifth or more of the bulk's anions. A contact is a pair within 1.2 times the sum of its covalent radii, and isn't a bond where anions lie between two metals.", "known_errors": "These ideal interfaces miss our marks against measured ones, which are rough, oxidised and full of defects. Our 52 barriers with HSE06's edges are a mean of 0.6 eV (28%) off, counting three that we couldn't calculate as wholly wrong, and their changes between electrodes 0.47 eV (94%), with 71% of signs right. In GaN the Fermi level always came out too near the valence band, by up to 1.2 eV. In our own tests, HSE06 in the whole stack differed from its edges alone by a mean of 0.15 eV, and by up to 0.7 (25%). An electrode twice as thick moved two stacks' barriers by up to 0.07 eV (3%), and Quantum ESPRESSO matched VASP's PBEsol barriers to a mean of 0.01 eV (under 1%). The barriers' changes on switching also miss our mark. Eight are a mean of 0.7 eV (130%) from measured ones, which is worse than guessing no change. SrRuO₃'s screening length on BaTiO₃ is 2.1 and 3.4 times two measured ones. An electrode twice as thick moved two stacks' changes by 0.05 eV (14 and 10%). Faces of nearly the same energy can have very different barriers, and the search can miss a lower one. Between HfO₂, Hf₀.₅Zr₀.₅O₂ and ZrO₂ on one electrode, beyond the usual shift between those films, 30% of the barriers differed by over 0.25 eV (14% of their mean), and the worst by 2.5 eV, which can reverse the change on switching. So such a difference may come from the face that was found, and not from the film or electrode.", "numerical_checks": "The relaxation took 4 DFT points, and left a largest force of 0.025 eV/Å. A single point with spin ended with moments of up to 0.41 µB, on Pd, and an energy 0.327 eV a cell lower. A finer k-mesh moves PBEsol's barriers by up to 0.009 eV (0.3% of its gap), and the voltage across the film from -0.702 to -0.703 V (by 0%). Spin moves r²SCAN+rVV10's barriers by up to 0.014 eV (0.4% of its gap), and the voltage across the film from -0.776 to -0.794 V (by 2%).", "doubts": ["The electrode is strained by up to 5.6%.", "Some of these results are doubtful; see the notes after them."], "the_film's_bulk": {"lattice": "stress-free", "atoms_in_its_cell": 12, "that_cell's_r²SCAN+rVV10_edges_A": [5.636, 5.657, 4.96], "angles_deg": [90.0, 90.0, 119.9], "gaps_eV": {"r²SCAN+rVV10": 3.28, "PBEsol": 2.8, "LDA": 2.75, "RPBE": 2.94, "TASK": 3.93, "HSE06": 4.2}, "the_polar_phase's_r²SCAN+rVV10_polarisation_across_the_film_uC_per_cm2": 106.3, "its_PBEsol_optical_permittivity": 5.7}, "the_electrodes": {"crystal": "fcc Pd", "face": "Pd(110)", "r²SCAN+rVV10_bulk_a_b_c_A": [3.899, 3.899, 3.899], "principal_strains_to_fit_the_film_percent": [2.2, -5.6], "atomic_planes": 7, "atoms_in_its_first_plane": {"Pd": 8}}, "on_switching": {"about": "The downward state is the upward one inverted. Each polarity has its own lowest interfaces, so these include any change in their bonding or registry, which a real electrode may not follow. The effective screening length is ε₀ times the barrier's change over the displacement field's, and is negative where that bonding outweighs the imperfect screening.", "either_electrode": {"electron_barrier_with_the_polarisation_pointing_away_less_towards_it_eV": {"r²SCAN+rVV10": 0.78, "PBEsol": 0.7, "LDA": 0.71, "RPBE": 0.72, "TASK": 0.88, "the_methods_agree_in_sign": "yes", "PBEsol_on_a_finer_k-mesh": 0.7, "r²SCAN+rVV10_with_spin": 0.79}, "r²SCAN+rVV10_effective_screening_length_A": 0.035}}, "polarised_upwards": {"outcome": "It stays polar, with 94% of the bulk's polarisation across its middle.", "between_the_outermost_cation_planes_A": 17.31, "barriers_at_the_bottom_and_top_eV": {"HSE06's edges on r²SCAN+rVV10's line-up": {"for_electrons": [2.54, 1.77], "for_holes": [1.4, 2.18]}, "r²SCAN+rVV10": {"for_electrons": [2.2, 1.43], "for_holes": [0.83, 1.61]}, "PBEsol": {"for_electrons": [1.86, 1.16], "for_holes": [0.69, 1.39]}, "LDA": {"for_electrons": [1.83, 1.12], "for_holes": [0.67, 1.38]}, "RPBE": {"for_electrons": [1.97, 1.25], "for_holes": [0.73, 1.45]}, "TASK": {"for_electrons": [2.74, 1.85], "for_holes": [0.94, 1.82]}, "PBEsol_on_a_finer_k-mesh": {"for_electrons": [1.85, 1.15], "for_holes": [0.7, 1.4]}, "r²SCAN+rVV10_with_spin": {"for_electrons": [2.22, 1.43], "for_holes": [0.82, 1.61]}}, "upward_field_in_the_film_MV_per_cm": {"r²SCAN+rVV10": -4.5, "PBEsol": -4.1, "LDA": -4.1, "RPBE": -4.2, "TASK": -5.1}, "r²SCAN+rVV10_in_the_middle": {"upward_polarisation_of_its_structure_at_no_field_uC_per_cm2": 100.2, "upward_displacement_field_uC_per_cm2": 97.9, "strain_across_the_film_percent": -0.5}, "r²SCAN+rVV10_cation_planes_from_the_bottom": {"height_A": [0.0, 2.47, 4.94, 7.41, 9.88, 12.34, 14.79, 17.31], "cations'_offset_above_their_layer's_anions_A": [0.39, 0.47, 0.47, 0.47, 0.47, 0.47, 0.47, 0.54], "that_offset_in_the_bulk_A": [0.5, 0.5, 0.5, 0.5, 0.5, 0.5, 0.5, 0.5], "states_at_the_Fermi_level_per_eV_and_cation": [0.027, 0.0064, 0.00071, 0.00021, 0.00031, 0.0016, 0.011, 0.023], "cations'_mean_Bader_charge_e": [2.22, 2.23, 2.22, 2.22, 2.23, 2.22, 2.23, 2.16]}, "r²SCAN+rVV10_interfaces": {"bottom": {"outermost_cations_to_the_electrode's_first_plane_A": 2.4, "that_plane's_buckling_A": 0.46, "outermost_non-metals'_heights_beyond_those_cations_A": {"N": [0.0, 0.16, 0.35, 0.37, 0.45, 0.48, 0.53, 0.57, 0.62]}, "contacts_from_the_film_to_the_electrode": [{"pair": "N–Pd", "per_nm2": 9.6, "shortest_and_mean_A": [2.0, 2.09]}, {"pair": "Al–Pd", "per_nm2": 10.9, "shortest_and_mean_A": [2.65, 2.92]}, {"pair": "Sc–Pd", "per_nm2": 14.5, "shortest_and_mean_A": [2.86, 3.31]}], "Bader_charge_of_the_electrode's_nearer_half_e_per_nm2": 0.76, "outermost_non-metals'_mean_Bader_charges_e": {"N": -1.87}, "search": "PET-MAD relaxed 192 structures, and DFT tried 2. In J/m² over the chosen one they had 0.00, 0.00 in r²SCAN+rVV10, roughly, and -0.05, 0.00 on PET-MAD."}, "top": {"outermost_cations_to_the_electrode's_first_plane_A": 1.99, "that_plane's_buckling_A": 0.6, "outermost_non-metals'_heights_beyond_those_cations_A": {"N": [-0.63, -0.6, -0.59, -0.57, -0.54, -0.52, -0.52, -0.47, -0.41]}, "contacts_from_the_film_to_the_electrode": [{"pair": "N–Pd", "per_nm2": 3.6, "shortest_and_mean_A": [2.33, 2.37]}, {"pair": "Al–Pd", "per_nm2": 16.9, "shortest_and_mean_A": [2.49, 2.66]}, {"pair": "Sc–Pd", "per_nm2": 15.7, "shortest_and_mean_A": [2.64, 2.99]}], "Bader_charge_of_the_electrode's_nearer_half_e_per_nm2": -4.81, "outermost_non-metals'_mean_Bader_charges_e": {"N": -2.15}, "search": "Of 192 structures relaxed on PET-MAD, no other was distinct and low enough to try in DFT."}}, "r²SCAN+rVV10_structure": {"formula": "Sc24N72Al48Pd56", "cell_A": [[5.636, 0.0, 0.0], [-2.818, 14.715, 0.0], [-1.291, -5.966, 30.38]], "only_these_atoms_are_printed": "those from 0.7 Å inside the outermost cations' planes to 3.7 Å outside", "atoms_x_y_z_A": "Pd 0.24 4.47 -3.68; Pd 3.12 4.48 -3.66; Pd 3.08 0.54 -3.62; Pd 0.26 0.56 -3.61; Pd -1.01 10.73 -2.59; Pd 1.71 6.44 -2.50; Pd 1.84 10.38 -2.46; Pd 1.69 2.60 -2.46; Pd -1.11 6.62 -2.39; Pd 4.49 2.45 -2.39; Pd 1.68 13.22 -2.29; Pd -1.12 13.53 -2.14; N -1.05 7.70 -0.62; N -0.98 11.33 -0.57; N 4.55 1.63 -0.53; N 1.76 6.46 -0.48; N 1.73 2.84 -0.45; N 2.06 9.62 -0.37; N 1.85 12.76 -0.35; Sc -0.02 9.49 -0.20; N -0.79 14.43 -0.16; Sc 2.78 4.65 -0.13; Al 2.83 7.93 -0.05; Sc 2.77 14.59 -0.04; N -0.83 4.68 0.00; Al 2.89 11.25 0.03; Al 2.80 1.41 0.05; Al 0.00 6.32 0.10; Al -0.03 3.03 0.11; Al 0.05 12.76 0.11; N 2.68 14.46 16.68; N 0.06 2.95 16.71; N -0.11 9.57 16.72; N 0.07 12.72 16.74; N 2.88 11.30 16.77; N 2.85 1.50 16.79; N 0.08 6.40 16.80; N 2.88 7.85 16.85; N 2.67 4.68 16.90; Al 4.73 1.40 17.06; Al -0.92 11.17 17.15; Al 1.88 12.86 17.17; Al -0.90 7.96 17.18; Al 1.86 6.32 17.37; Al 1.83 3.03 17.39; Sc -1.01 14.40 17.44; Sc 4.73 4.66 17.48; Sc 1.81 9.63 17.57; Pd 3.18 1.34 19.09; Pd 3.17 11.93 19.10; Pd 0.35 11.97 19.13; Pd 3.12 7.73 19.19; Pd 0.34 1.25 19.25; Pd 0.33 7.77 19.35; Pd 3.09 3.97 19.61; Pd 0.34 3.91 19.69; Pd -1.07 9.92 20.36; Pd 1.74 13.99 20.37; Pd -1.05 13.98 20.37; Pd 1.72 9.93 20.38; Pd -1.10 5.94 20.77; Pd 1.71 5.96 20.78"}}, "notes_on_the_results": {"doubts": ["In this stack, the bottom electrode's planes 2, 3 and 4, counted from the film, rearranged, with atoms up to 0.4 Å (rms) from its crystal's sites.", "In this stack, the top electrode's planes 1, 2, 3 and 4, counted from the film, rearranged, with atoms up to 0.5 Å (rms) from its crystal's sites."]}, "run_times": ["r²SCAN+rVV10 relaxation of the film's bulk crystal in VASP (12 atoms): 1,844 s on 32 vCPUs (AMD EPYC).", "r²SCAN+rVV10, PBEsol, LDA, RPBE, TASK band edges of the film's bulk crystal in VASP (12 atoms): 82 s on 32 vCPUs (Intel Xeon).", "HSE06 band edges of the film's bulk crystal in VASP (12 atoms): 927 s on 32 vCPUs (AMD EPYC).", "r²SCAN+rVV10 Berry phases and PBEsol optical permittivity of the film's bulk crystal in VASP (12 atoms): 672 s on 32 vCPUs (AMD EPYC).", "r²SCAN+rVV10 relaxation of an electrode's bulk crystal in VASP (4 atoms): 240 s on 16 vCPUs (AMD EPYC).", "search for an interface's structure with the learned potential PET-MAD, 2 runs (128 atoms): 573 to 801 s each on 32 vCPUs (AMD EPYC, Intel Xeon).", "first relaxation of a capacitor with the learned potential PET-MAD, 3 runs (164 to 200 atoms): 25 to 62 s each on 8 vCPUs (AMD EPYC, Intel Xeon).", "r²SCAN+rVV10 relaxation of a capacitor in VASP, with steps from PET-MAD, 3 runs (164 to 200 atoms): 3,993 to 8,039 s each on 32 vCPUs (AMD EPYC).", "r²SCAN+rVV10 single point of a capacitor in VASP, with Bader charges by critic2 (200 atoms): 2,480 s on 32 vCPUs (AMD EPYC).", "PBEsol, LDA, RPBE single points of a capacitor in VASP (200 atoms): 2,405 s on 32 vCPUs (AMD EPYC).", "PBEsol single point of a capacitor in VASP (200 atoms): 1,816 s on 32 vCPUs (Intel Xeon).", "r²SCAN+rVV10 single point of a capacitor with spin in VASP (200 atoms): 4,588 s on 32 vCPUs (AMD EPYC).", "TASK single point of a capacitor in VASP (200 atoms): 3,239 s on 32 vCPUs (AMD EPYC).", "r²SCAN+rVV10 band edges and Berry phase of a crystal that repeats the film's middle in VASP (12 atoms): 171 s on 32 vCPUs (AMD EPYC)."]}